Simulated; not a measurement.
{"material": "amorphous SiO₂/largely crystalline HfO₂ with an oxide layer of 50% Dy and 50% P", "family": "dipole layers between amorphous silica and largely crystalline hafnia", "design": {"dopant": "Dy", "codopant": "P", "share": 50}, "added_cations_1e14_per_cm2": {"Dy": 3.63, "P": 3.63}, "method": "Learned potentials made this structure. NEP89 quenched the two films, and PET-MAD relaxed them, and then, with every mass set to 25 u, melted the middle of the stack at 5000 K, held it at 3200 K for 4.5 ps, cooled it to 1400 K in 9 ps and then to 100 K, and relaxed it. r²SCAN in our DFT code at 500 eV (PAW, Γ point, dipole correction) then relaxed it for up to 12 steps, towards 0.12 eV/Å. Atoms tagged 0 stayed where the potentials put them, and those tagged 2 moved as one body. The undoped stacks' and crystalline oxides' values were calculated beforehand in our DFT code, with the same PAW files. A threshold shift is the vacuum step of a blank, which is the same stack with a layer of HfO₂, less this stack's. The learned potential is poor for open 4f shells, so it melted Y in place of Dy, and only the DFT relaxation tells the two apart. There Dy is trivalent, with its 4f electrons held in the core, so their levels are left out of the gap. In trials with P alone, no chain of bonds joined the silica to the hafnia in 3 of 16 cells. The shift of such a cell is that of two separate faces with the oxide between them, and not of a bonded gate stack.", "check_against_measurements": "This method missed its check: for six elements, differences between mean shifts were 0.32 V off, where 0.25 was allowed and predicting no change gives 0.44. That supports a large change's direction, and not its size. The other quantities are unchecked. Measured with Dy alone, in other stacks: about −0.25 V from a 1 nm cap, of which an unknown share reached the interface (Van Elshocht et al., Journal of Vacuum Science and Technology B 27, 209, 2009). No measured shift was compared for P.", "limits": "There is no silicon channel, gate metal or fixed charge, and the layer was put at the interface by hand. The potentials have no explicit long-range electrostatics. PET-MAD's energies favour large dipoles more than r²SCAN's do, so it probably exaggerates differences between layers. The slab's free faces can set its gap. The melt's height is fixed by an assumed volume for each oxide, which the added thickness mostly repeats.", "note": "This is one small glass. Its step scatters from glass to glass by 0.6 to 1.2 V, depending on the layer, so only the mean of many is a prediction. A state's shares are as our DFT code divides it among the atoms, and another division would give other shares.", "caution": "Some of these results are doubtful; see the notes after them.", "zero_of_the_shifts": "The blank only adds HfO₂ to HfO₂, which should shift nothing, yet its vacuum step lies 0.26 ± 0.05 V from that of the stack with no layer, for an unknown cause. So the zero of these shifts is unsure by about that much, and those from the blank were mostly more negative than the measured ones. This layer's mean shift is negative from the blank and positive from the stack with no layer, so the calculation doesn't show which way it moves a threshold.", "threshold_shift_of_all_cells_V": {"mean": -0.204, "standard_error": 0.08, "cells": 128, "mean_from_the_stack_with_no_layer": 0.061}, "r2SCAN": {"vacuum_step_hafnia_less_silica_eV": -2.324, "slab_gap_eV": 3.779, "highest_filled_state_shares": {"O": 0.96, "Si": 0.02, "Hf": 0.0, "P": 0.0, "Dy": 0.01}, "lowest_empty_state_shares": {"O": 0.4, "Si": 0.0, "Hf": 0.6, "P": 0.0, "Dy": 0.0}, "threshold_shift_V": 1.034, "largest_force_left_eV_per_angstrom": 0.077, "dopants": {"Dy": {"effective_coordination_number": 4.81, "oxygen_bond_angstrom": 2.228, "share_of_its_oxygens_on_Si": 0.3, "share_of_its_oxygens_on_Hf": 0.3}, "P": {"effective_coordination_number": 3.9, "oxygen_bond_angstrom": 1.532, "share_of_its_oxygens_on_Si": 0.13, "share_of_its_oxygens_on_Hf": 0.27}}, "Si_O_Si_bridges": 45, "oxygens_on_one_Si": 6, "O_O_bonds": 0}, "structure_from_the_learned_potentials": {"cell_angstrom": [10.5, 10.5, 30.0], "elements": "O Si O Si O O O Si Si Si Si O O O O O O O Si O O O O O O O O Si Si O O O Si Si Si Si O O O O O Si O Si Si O O Si O O O Si Si Si O O Si O O O O O O O O O O Si Si O O Si O O O Hf Hf O O O O Hf Hf O O Hf O O O Hf Hf O Hf O O O O O O Hf Hf Hf O Hf Hf O O O O O O O O O Hf Hf Hf O O O O Hf Hf O O O Hf O O Hf O Hf Hf O Hf O O O O Hf O O O O P O O O O O O O Dy O O Dy P O O P Dy O O O Dy O O P", "tags": "000111001000100001110011001000101100001100001110000111111100111110111110122111221122221221111121112222111211111111122221222222111121212122122222111111111111111111111111", "positions_angstrom": [[5.39, 8.342, 5.911], [2.246, 3.444, 5.994], [2.34, 6.485, 7.979], [3.55, 8.939, 11.036], [9.037, 5.258, 10.686], [6.146, 9.382, 13.534], [1.194, 2.421, 5.277], [0.856, 8.887, 6.493], [7.77, 4.395, 10.188], [4.861, 2.137, 6.609], [2.404, 6.354, 6.349], [0.125, 1.775, 7.602], [9.64, 9.434, 10.459], [1.341, 10.381, 6.055], [5.27, 7.155, 8.226], [6.27, 3.005, 6.621], [5.158, 4.375, 8.469], [3.337, 3.752, 10.115], [1.826, 1.109, 11.226], [5.775, 6.852, 12.91], [3.773, 2.955, 5.702], [7.704, 4.504, 8.505], [8.181, 4.234, 17.574], [3.205, 5.062, 12.547], [3.962, 6.274, 5.981], [1.108, 8.76, 8.09], [2.463, 7.97, 10.258], [6.443, 4.4, 7.474], [5.823, 9.786, 6.524], [7.312, 9.922, 5.935], [7.342, 0.32, 10.197], [1.628, 7.661, 5.754], [6.418, 5.413, 12.731], [6.897, 1.662, 10.964], [0.986, 2.712, 8.582], [5.941, 8.342, 9.082], [6.418, 5.698, 6.482], [5.719, 9.681, 8.153], [3.021, 10.484, 11.027], [0.416, 8.26, 12.538], [4.353, 1.982, 8.16], [0.433, 1.247, 6.098], [5.031, 0.62, 6.051], [8.786, 10.09, 6.488], [10.116, 9.556, 12.04], [5.004, 8.665, 10.37], [3.718, 8.426, 12.581], [1.553, 7.498, 8.992], [9.752, 8.802, 6.225], [9.444, 0.815, 5.636], [1.853, 4.984, 5.659], [2.595, 4.004, 11.543], [0.038, 5.205, 10.142], [5.053, 8.164, 13.592], [0.604, 0.397, 12.021], [2.247, 2.475, 12.049], [7.367, 0.006, 13.503], [5.505, 2.322, 10.419], [0.121, 3.906, 9.229], [8.699, 10.322, 8.103], [7.51, 8.298, 9.435], [6.562, 5.002, 11.15], [5.58, 4.216, 13.535], [0.282, 6.663, 9.508], [1.466, 1.684, 9.741], [2.088, 3.343, 7.593], [1.233, 4.961, 11.205], [8.345, 9.728, 9.563], [4.579, 3.1, 9.327], [7.975, 2.845, 10.624], [6.833, 1.239, 12.517], [5.295, 6.881, 6.624], [3.749, 0.492, 20.39], [7.862, 0.619, 24.719], [7.534, 9.369, 22.906], [4.556, 6.045, 20.558], [7.481, 0.515, 19.284], [0.448, 7.602, 20.972], [10.303, 0.624, 24.668], [5.006, 9.376, 22.709], [2.243, 8.325, 17.134], [2.29, 4.268, 19.138], [1.172, 4.119, 23.194], [2.612, 4.118, 24.721], [5.053, 7.624, 24.668], [9.008, 5.87, 24.294], [6.414, 2.405, 19.099], [7.862, 4.119, 24.723], [2.285, 2.369, 22.907], [10.21, 2.391, 20.625], [7.14, 7.687, 19.084], [7.688, 7.214, 17.291], [9.23, 6.016, 17.382], [3.325, 5.927, 18.873], [2.612, 0.618, 24.721], [6.035, 9.458, 18.946], [8.583, 1.189, 17.75], [8.54, 9.094, 19.597], [7.534, 2.371, 22.907], [3.757, 5.869, 24.296], [3.758, 9.368, 24.294], [6.422, 4.121, 23.196], [1.0, 0.63, 21.002], [10.209, 5.723, 20.548], [10.238, 9.466, 20.569], [2.284, 9.369, 22.906], [3.638, 4.228, 20.781], [0.194, 9.693, 16.406], [8.53, 6.2, 19.567], [0.994, 4.115, 21.033], [0.756, 2.351, 18.888], [6.145, 4.077, 21.086], [2.019, 5.603, 15.154], [0.423, 5.235, 18.753], [4.857, 2.435, 20.549], [1.171, 0.62, 23.195], [9.008, 2.37, 24.296], [10.303, 4.125, 24.665], [10.257, 2.376, 22.71], [8.912, 3.901, 20.529], [7.863, 7.619, 24.72], [1.172, 7.62, 23.193], [9.008, 9.369, 24.295], [2.612, 7.618, 24.719], [10.256, 9.379, 22.709], [10.256, 5.878, 22.709], [4.857, 9.354, 20.667], [3.455, 2.554, 19.035], [3.646, 7.836, 20.655], [7.286, 4.312, 19.378], [2.284, 5.868, 22.906], [2.241, 0.92, 19.071], [6.422, 7.62, 23.195], [6.216, 0.652, 21.057], [6.421, 0.619, 23.194], [5.978, 5.891, 19.09], [7.535, 5.869, 22.908], [10.303, 7.624, 24.665], [6.221, 7.652, 21.046], [3.757, 2.368, 24.296], [5.007, 2.375, 22.712], [5.052, 4.124, 24.667], [5.053, 0.621, 24.667], [5.006, 5.878, 22.711], [0.842, 8.794, 17.438], [0.908, 9.636, 18.841], [10.438, 7.618, 17.764], [8.976, 0.822, 20.594], [8.779, 3.5, 14.688], [3.399, 3.537, 14.755], [5.031, 5.184, 15.801], [2.636, 4.267, 17.053], [7.561, 2.376, 16.134], [5.555, 2.732, 15.541], [8.746, 9.87, 12.872], [3.579, 6.653, 16.622], [4.937, 3.96, 14.94], [1.019, 3.179, 15.457], [7.712, 0.638, 14.929], [9.137, 4.9, 14.21], [0.265, 1.354, 16.601], [9.374, 5.822, 15.432], [7.893, 5.466, 13.435], [4.404, 7.83, 15.01], [1.55, 6.467, 13.023], [10.349, 5.052, 13.34], [2.182, 0.852, 17.176], [2.175, 4.121, 15.603]]}, "structure_after_r2SCAN": {"cell_angstrom": [10.5, 10.5, 30.0], "elements": "O Si O Si O O O Si Si Si Si O O O O O O O Si O O O O O O O O Si Si O O O Si Si Si Si O O O O O Si O Si Si O O Si O O O Si Si Si O O Si O O O O O O O O O O Si Si O O Si O O O Hf Hf O O O O Hf Hf O O Hf O O O Hf Hf O Hf O O O O O O Hf Hf Hf O Hf Hf O O O O O O O O O Hf Hf Hf O O O O Hf Hf O O O Hf O O Hf O Hf Hf O Hf O O O O Hf O O O O P O O O O O O O Dy O O Dy P O O P Dy O O O Dy O O P", "tags": "000111001000100001110011001000101100001100001110000111111100111110111110122111221122221221111121112222111211111111122221222222111121212122122222111111111111111111111111", "positions_angstrom": [[5.39, 8.342, 5.911], [2.246, 3.444, 5.994], [2.34, 6.485, 7.979], [3.546, 8.963, 11.019], [9.072, 5.268, 10.682], [6.19, 9.509, 13.346], [1.194, 2.421, 5.277], [0.856, 8.887, 6.493], [7.805, 4.422, 10.168], [4.861, 2.137, 6.609], [2.404, 6.354, 6.349], [0.125, 1.775, 7.602], [9.634, 9.484, 10.461], [1.341, 10.381, 6.055], [5.27, 7.155, 8.226], [6.27, 3.005, 6.621], [5.158, 4.375, 8.469], [3.338, 3.738, 10.072], [1.852, 1.156, 11.217], [5.833, 6.945, 12.866], [3.773, 2.955, 5.702], [7.704, 4.504, 8.505], [8.45, 4.607, 17.416], [3.313, 5.104, 12.457], [3.962, 6.274, 5.981], [1.108, 8.76, 8.09], [2.442, 7.961, 10.291], [6.443, 4.4, 7.474], [5.823, 9.786, 6.524], [7.312, 9.922, 5.935], [7.333, 0.342, 10.2], [1.628, 7.661, 5.754], [6.516, 5.526, 12.677], [6.927, 1.714, 10.93], [0.986, 2.712, 8.582], [5.941, 8.342, 9.082], [6.418, 5.698, 6.482], [5.719, 9.681, 8.153], [3.027, 10.504, 11.027], [0.442, 8.37, 12.516], [4.353, 1.982, 8.16], [0.433, 1.247, 6.098], [5.031, 0.62, 6.051], [8.786, 10.09, 6.488], [10.126, 9.652, 12.024], [4.989, 8.673, 10.356], [3.727, 8.432, 12.563], [1.553, 7.498, 8.992], [9.752, 8.802, 6.225], [9.444, 0.815, 5.636], [1.853, 4.984, 5.659], [2.651, 4.032, 11.507], [0.068, 5.212, 10.129], [5.137, 8.285, 13.509], [0.606, 0.485, 11.989], [2.288, 2.515, 12.043], [7.389, 0.134, 13.458], [5.529, 2.359, 10.406], [0.121, 3.906, 9.229], [8.699, 10.322, 8.103], [7.504, 8.314, 9.457], [6.606, 5.057, 11.118], [5.746, 4.33, 13.545], [0.273, 6.678, 9.501], [1.498, 1.697, 9.729], [2.088, 3.343, 7.593], [1.318, 5.002, 11.129], [8.336, 9.748, 9.564], [4.59, 3.099, 9.311], [8.017, 2.872, 10.584], [6.884, 1.381, 12.498], [5.295, 6.881, 6.624], [4.043, 0.903, 20.197], [8.148, 1.059, 24.534], [7.82, 9.809, 22.721], [4.847, 6.452, 20.389], [7.743, 0.906, 19.135], [0.702, 8.039, 20.781], [10.589, 1.064, 24.483], [5.291, 9.815, 22.524], [2.463, 8.761, 16.963], [2.533, 4.679, 19.032], [1.458, 4.559, 23.01], [2.897, 4.558, 24.536], [5.338, 8.063, 24.483], [9.294, 6.309, 24.11], [6.675, 2.813, 18.938], [8.148, 4.559, 24.538], [2.571, 2.809, 22.722], [10.461, 2.816, 20.451], [7.395, 8.1, 18.851], [7.956, 7.601, 17.08], [9.482, 6.389, 17.18], [3.559, 6.335, 18.758], [2.898, 1.058, 24.536], [6.302, 9.877, 18.756], [8.844, 1.575, 17.608], [8.798, 9.502, 19.432], [7.82, 2.81, 22.722], [4.043, 6.308, 24.111], [4.043, 9.807, 24.109], [6.708, 4.56, 23.011], [1.277, 1.066, 20.823], [10.451, 6.164, 20.354], [10.501, 9.896, 20.378], [2.57, 9.809, 22.721], [3.914, 4.64, 20.646], [0.432, 10.147, 16.198], [8.775, 6.623, 19.377], [1.258, 4.548, 20.851], [1.002, 2.761, 18.716], [6.414, 4.528, 20.905], [2.202, 5.946, 14.982], [0.67, 5.675, 18.581], [5.131, 2.859, 20.368], [1.457, 1.059, 23.01], [9.294, 2.81, 24.111], [10.589, 4.564, 24.48], [10.543, 2.816, 22.526], [9.178, 4.33, 20.348], [8.149, 8.059, 24.535], [1.458, 8.059, 23.008], [9.293, 9.809, 24.11], [2.898, 8.057, 24.534], [10.542, 9.818, 22.524], [10.542, 6.318, 22.524], [5.144, 9.762, 20.485], [3.703, 2.984, 18.89], [3.935, 8.251, 20.498], [7.553, 4.731, 19.182], [2.57, 6.308, 22.721], [2.516, 1.338, 18.904], [6.708, 8.059, 23.01], [6.501, 1.069, 20.89], [6.707, 1.058, 23.009], [6.232, 6.313, 18.889], [7.821, 6.308, 22.724], [10.589, 8.064, 24.48], [6.513, 8.079, 20.857], [4.043, 2.808, 24.112], [5.293, 2.815, 22.527], [5.338, 4.563, 24.482], [5.339, 1.061, 24.482], [5.292, 6.318, 22.526], [1.058, 9.232, 17.224], [1.108, 10.081, 18.633], [10.652, 8.048, 17.515], [9.246, 1.243, 20.427], [8.959, 3.703, 14.588], [3.543, 3.799, 14.731], [5.158, 5.493, 15.705], [2.768, 4.691, 16.941], [7.712, 2.588, 15.97], [5.651, 3.023, 15.674], [8.782, 10.001, 12.876], [3.696, 6.985, 16.525], [5.077, 4.205, 14.951], [1.149, 3.587, 15.36], [7.647, 0.769, 14.904], [9.288, 5.104, 14.075], [0.49, 1.799, 16.529], [9.545, 6.068, 15.255], [8.012, 5.63, 13.335], [4.603, 8.107, 14.988], [1.702, 6.634, 12.819], [10.487, 5.233, 13.193], [2.446, 1.277, 17.025], [2.333, 4.486, 15.491]]}, "notes_on_the_results": {"known_limit": "Where our DFT code holds a lanthanide's 4f shell in the core, it uses pslibrary's PAW files with an added f projector. That projector was set by agreement with VASP, so a repeat in VASP isn't wholly independent. "}, "run_times": ["melt and quench of 2 cells with the learned potential PET-MAD, 64 runs (168 atoms): 2,572 to 6,268 s each on 4 vCPUs (AMD EPYC, Intel Xeon).", "r²SCAN relaxation in our DFT code, 128 runs (168 atoms): 143 to 1,090 s each on 16 vCPUs (AMD EPYC, Intel Xeon).", "HSE06 single point in our DFT code, 4 runs (168 atoms): 658 to 1,428 s each on 16 vCPUs (AMD EPYC, Intel Xeon)."]}